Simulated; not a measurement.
{"formula": "BiCuIO6", "space_group": "C2/c", "property": "refractive index and optical absorption", "method": {"name": "r²SCAN by independent particles, moved to HSE06's gap, without excitons, local fields, phonons or spin–orbit coupling", "program": "dft", "known_error": "We have no test on magnets, and in our tests on 54 other crystals with direct gaps over 1.2 eV, it missed the refractive index measured below the gap by 3% on average."}, "notes": ["Spin–orbit coupling, which is left out, narrows the band gap by an estimated 0.06 eV, and may move the onsets by as much.", "The onsets share the error of HSE06's gap. In our tests on nine magnetic oxides of copper, HSE06's gap was always wider than the measured one, by 1.4 eV on average.", "Coordinates of k are in the reciprocal axes of the conventional cell.", "The remaining notes are on the crystal's structure and ground state.", "r²SCAN can choose the wrong magnetic order, or give one to a crystal that really has none."], "caution": "Some of these results are doubtful; see the notes after them.", "structure": {"cell": {"a": 5.383, "b": 8.832, "c": 9.851, "beta": 91.82}, "sites": [["Bi", "4a", 0, 0, 0], ["Cu", "4e", 0, 0.326, 0.25], ["I", "4e", 0, 0.6613, 0.25], ["O", "8f", 0.1279, 0.4988, 0.3589], ["O", "8f", 0.1482, 0.1984, 0.8671], ["O", "8f", 0.2006, 0.1692, 0.3494]], "relaxed_in": "r²SCAN", "starting_structure": "a calculated one from the Alexandria database"}, "values": {"refractive_index_at_long_wavelengths": 2.13, "electronic_permittivity": 4.55, "refractive_index_at_589_nm": 2.21, "refractive_index_at_589_nm_by_polarisation": {"at 13° from c": 2.16, "at 15° from a": 2.23, "along b": 2.26}, "birefringence_at_long_wavelengths": 0.082, "birefringence_at_589_nm": 0.101, "abbe_number": 16, "onset_of_direct_absorption_at_1_per_μm_eV": 3.18, "onset_above_band_gap_eV": 0.23, "onset_of_direct_absorption_at_10_per_μm_eV": 3.18, "direct_absorption_at_589_nm_per_μm": 0, "efficiency_of_an_ideal_solar_cell_0.5_μm_thick_by_direct_absorption_percent": 1.7}, "ground_state": {"method": "r²SCAN", "program": "dft", "energy_above_hull_meV_per_atom": 6, "magnetic_order": "antiferromagnetic", "kind_of_order_is_decided_in_this_method": false}, "notes_on_the_results": {"notes": ["Every transition is moved up by 2.10 eV, which makes the least direct gap 3.18 eV, as in HSE06. The band gap in HSE06 is 2.95 eV, and without phonons nothing is absorbed between the two.", "The transition across r²SCAN's least direct gap, at the zone-boundary point k = (0, 1, 0.5), is weak: its Kane energy 2|p|²/m is 0.09 eV, as a mean over polarisations. No transition at that point up to 3.0 eV higher has a mean Kane energy of 1 eV. But absorption is strong just above that gap, so the transition across the least direct gap doesn't describe the edge.", "Up to 10 eV, the mean ε₂, smoothed by 0.1 eV, has peaks of 1.6 at 4.1 eV, 3.4 at 5.9 eV and 5.1 at 7.6 eV.", "Sunlight (AM1.5G) offers 2.2 mA/cm² above the band gap of 2.95 eV, of which a film 500 nm thick on a mirror, with no reflection at its front, absorbs 0.7 by direct transitions. With only the radiative loss of a perfect absorber with that gap, a film's efficiency would be 1.7%. That is as uncertain as the absorption near the edge.", "The shift exceeds the gap that it corrects, so the strength of the absorption near the edge is uncertain. Where that absorption is strong, the index is uncertain too, even at long wavelengths. In a magnet one shift for all transitions is crude, and those within an ion's own shell, which colour many such crystals, are missing. If p, d or f levels of Bi and I form a band edge, spin–orbit coupling mixes them, which can brighten a weak or forbidden transition, though not one that parity forbids.", "The remaining notes are on the crystal's structure and ground state.", "The crystal's relaxation began in space group P-31c with 18 atoms in the primitive cell, and didn't keep that symmetry.", "Against the structure on which the magnetic orders were first compared, the lowest one's relaxation strains the crystal by up to 3.5% and shifts atoms by up to 0.15 Å.", "Without a U, the gap in r²SCAN of a compound with moments on an open d shell can be several times too narrow."]}, "run_times": {"this_property": ["HSE06 single point with band energies (18 atoms, 32 k-points, bands at 4 k-points, spin-polarised): 37 s on 16 vCPUs (AMD EPYC).", "r²SCAN single point with independent-particle optics (18 atoms, 180 k-points, 139 bands, k·p interpolation between the k-points, spin-polarised): 2.9 min on 16 vCPUs (Intel Xeon).", "r²SCAN single point with independent-particle optics (18 atoms, 180 k-points, 1 k-point for the optics, 24 empty bands, spin-polarised): 2.6 min on 16 vCPUs (Intel Xeon).", "Together these used 99 vCPU-minutes."]}}